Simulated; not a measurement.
{"formula": "Ho2Fe2O7", "space_group": "Fd-3m", "property": "optical response and colour of a metal", "method": {"name": "r²SCAN+U (U = 2.5 eV on Fe)", "program": "our DFT code", "known_error": "In our tests on 21 metals, its reflectance near 633 nm missed the measured one by 4 percentage points in the median, but by 19 to 28 in copper, TiN and AuAl₂, and in an earlier test by 38 in VN."}, "notes": ["The spectrum is that of independent particles, without local fields or spin–orbit coupling. The free electrons' damping isn't calculated, but taken as 0.1 eV. The transitions between bands are smeared by 0.1 eV, and their lifetimes, which would smooth peaks and dips, are left out.", "A reflectance is a flat surface's at normal incidence, and the colour is that of its mirror reflection in daylight. They and ε are means over polarisations. The film is free-standing and has that mean ε, and the sunlight is AM1.5G. The sphere is far smaller than the wavelength, and a value for a range is a mean over photon energy. The dip is the lowest clear local minimum from 390 to 750 nm, and its place is only rough.", "These are the figures of the magnetic order that is given, and can change much with that order. The plasma energy and colour can be far off if the moments are false. The 4f electrons of Ho are held in the core, so every transition from or to them is missing.", "The lowest plasmon is taken as the first energy at which ε₁ rises through zero with an ε₂ under 2, or under 5 if that zero is sharp. The strongest peak of energy loss can lie far higher. Over 8 eV ε₁ often grazes zero, so the plasmon can be many eV wide, and another zero could have counted. Its energy hasn't been tested against measurement.", "The remaining notes are on the crystal's structure and ground state.", "Ho is calculated as trivalent, with its 4f electrons held in the core, so their moment and levels are left out. Its PAW file is pslibrary's, regenerated with an added f projector that was set by agreement with VASP.", "r²SCAN+U can choose the wrong magnetic order, or give one to a crystal that really has none."], "caution": "The crystal's structure or ground state is in some doubt; see the notes after the results.", "structure": {"origin_choice": 2, "cell": {"a": 9.979}, "sites": [["Ho", "16c", 0, 0, 0], ["Fe", "16d", 0.5, 0.5, 0.5], ["O", "8a", 0.125, 0.125, 0.125], ["O", "48f", 0.418, 0.125, 0.125]], "relaxed_in": "r²SCAN+U (U = 2.5 eV on Fe)", "starting_structure": "a guess, made by putting other elements into another crystal's structure, and relaxing or resizing it with learned potentials"}, "values": {"unscreened_plasma_energy_of_free_electrons_eV": 2.29, "lowest_plasmon_eV": 13.19, "interband_onset_eV": null, "reflectance_percent": {"450 nm": 27, "550 nm": 16, "633 nm": 14, "650 nm": 14}, "permittivity_at_633_nm": {"ε1": 2.9, "ε2": 2.5}, "dip_in_reflectance": {"wavelength_nm": 610, "reflectance_percent": 13}, "interband_ε2": {"0.5 eV": 5.7, "0.75 eV": 11, "1 eV": 8.7, "1.25 eV": 7.6, "1.5 eV": 3.5, "2 eV": 2.3, "3 eV": 4.4, "5 eV": 2.7}, "colour_CIELAB": {"L*": 47, "a*": 3, "b*": -17, "C*": 18}, "sunlight_absorbed_by_an_opaque_piece_percent": 73, "daylight_through_a_10_nm_film_percent": 76, "absorption_of_a_small_sphere_in_water_um2_per_um3": {"400 to 700 nm": 12, "700 to 1350 nm": 15}, "mean_interband_ε2_from_800_to_2500_nm": 7.6}, "ground_state": {"method": "r²SCAN+U", "program": "our DFT code", "energy_above_hull_meV_per_atom": 36, "magnetic_order_without_4f_moments": "ferromagnetic"}, "notes_on_the_results": {"notes": ["The mean ε₁ first rises through zero at 0.62 eV, but with an ε₂ of 10 that is too damped to count as a plasmon. The lowest zero that is sharp, or has little loss, is the plasmon at 13.19 eV.", "Up to 8 eV, the mean ε₂ of the transitions between bands has local peaks of 11 at 0.8 eV, 6.0 at 3.3 eV and 3.8 at 4.7 eV. It is already over 1 at 0.3 eV, the lowest energy that is looked at, so no onset is given. A clear window, in which it stays under 1 just above the plasmon, is looked for only where the plasmon lies under 5 eV.", "Between 0.5 and 5 eV, a small sphere of it in water absorbs with its most prominent peak at 4.84 eV, where its cross-section for each volume is 45 μm² per μm³ and ε is 1.6 + 3.2i. The sphere's plasmon needs ε₁ near −3.5 and a small ε₂.", "The remaining notes are on the crystal's structure and ground state.", "The Fe ions lie on a symmetry axis and, by a rough count from the net moment, may have their d level partly filled, and no run started from a Jahn–Teller distortion that alternates from ion to ion. So r²SCAN+U could have missed a gap that needs such a distortion, or an order of the orbitals or charges.", "The crystal comes out as a metal with its U, which suits insulators: a U favours moments, and an order of charges or orbitals that would open a gap can be missed."]}, "run_times": {"this_property": ["Our DFT code, r²SCAN+U single point with independent-particle optics (22 atoms, 8×8×8 k-mesh, 226 bands, k·p interpolation between the k-points, spin-polarised): 73 s on 16 vCPUs (Intel Xeon)."]}}